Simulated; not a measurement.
{"formula": "CuNb3O8", "space_group": "P2_1/c", "property": "effective masses", "method": {"name": "r²SCAN without spin–orbit coupling or phonons, as the bare bands' conductivity masses, averaged over each edge's carriers at 300 K", "program": "The DFT code and BoltzTraP2 26.3.1"}, "notes": ["A carrier's mass is the harmonic mean over directions.", "The distance to the next band is the least at one k-point, among the states within 0.1 eV of the edge.", "Values are capped at 50 mₑ. A heavier mass is only rough, and the interpolation's noise can make it far too light.", "Coordinates of k are in the reciprocal axes of the conventional cell.", "The remaining notes are on the crystal's structure and ground state.", "r²SCAN binds monovalent Cu in oxides too weakly against divalent Cu and the metal, by about 0.1 eV for each Cu atom in our test against measurement. So it makes Cu₂O unstable against CuO and Cu, though the real one is stable.", "r²SCAN puts Cu's and Ag's filled d levels too high, so such a compound's gap is typically 0.8 to 1.5 eV too narrow, and can close."], "caution": "Some of these results are doubtful; see the notes after them.", "structure": {"cell": {"a": 7.523, "b": 5.047, "c": 15.314, "beta": 107.36}, "sites": [["Cu", "4e", 0.2407, 0.244, 0.0801], ["Nb", "4e", 0.0164, 0.7448, 0.1645], ["Nb", "4e", 0.2479, 0.7494, 0.4242], ["Nb", "4e", 0.4912, 0.2378, 0.3323], ["O", "4e", 0.0032, 0.0692, 0.0987], ["O", "4e", 0.085, 0.581, 0.7844], ["O", "4e", 0.1475, 0.0734, 0.4527], ["O", "4e", 0.2349, 0.6025, 0.155], ["O", "4e", 0.2782, 0.078, 0.8452], ["O", "4e", 0.3507, 0.6028, 0.5388], ["O", "4e", 0.416, 0.0725, 0.2182], ["O", "4e", 0.4585, 0.5736, 0.8995]], "relaxed_in": "r²SCAN", "starting_structure": "a calculated one from the Materials Project"}, "values": {"electron_mass_mₑ": 5.2, "electron_masses_by_direction_mₑ": {"at 7° from a": 3.4, "at 7° from the normal to the ab plane": 4.6, "along b": 15}, "electron_density_of_states_mass_mₑ": 6.3, "effective_density_of_conduction_states_at_300_K_per_cm3": 4e+20, "conduction_bottom_at": "near k = (0, 0.26, 0)", "distance_to_the_next_conduction_band_eV": 0.0, "hole_mass_mₑ": 9.5, "hole_masses_by_direction_mₑ": {"along a": 5.4, "along b": 8.2, "normal to the ab plane": "over 50"}, "hole_density_of_states_mass_mₑ": 11, "effective_density_of_valence_states_at_300_K_per_cm3": 9e+20, "valence_top_at": "zone-boundary point k = (0.5, 0.5, −0.5)", "distance_to_the_next_valence_band_eV": 0.0}, "ground_state": {"method": "r²SCAN", "program": "dft", "energy_above_hull_meV_per_atom": 18, "magnetic_order": "none"}, "notes_on_the_results": {"notes": ["Holes, whose edge lies at the zone-boundary point k = (0.5, 0.5, −0.5): 5.42 mₑ along a, 8.21 along b and 120 normal to the ab plane, with a harmonic mean of 9.53. Their density-of-states mass, with all bands and valleys, is 10.9 mₑ. Two bands meet at the edge.", "The gap of these bands, 0.85 eV, is well under HSE06's with spin–orbit coupling, 1.76, so their edges may be other states than the real ones, or have other shapes."], "on_the_method": {"known_error": "We have no test on bands as narrow as its electrons' and holes', whose masses depend strongly on the functional, and whose real carriers often hop as small polarons."}}, "run_times": {"this_property": ["r²SCAN single point with band energies, 6 runs (48 atoms, 48 k-points): from 26 s (bands at 1 k-point) to 12 min (bands at 320 k-points) on 16 vCPUs, summing to 25 min.", "BoltzTraP2, band interpolation and Boltzmann transport (48 atoms, 15 bands, 373 irreducible k-points): 5 s on 4 vCPUs (Intel Xeon).", "Together these used 6.8 vCPU-hours."]}}